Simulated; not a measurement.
{"formula": "Cd4BeSe5", "space_group": "I-4", "property": "surface energy and band edges", "of": {"face": "(1 1 0)", "termination": "half a plane of Se, with Cd at 0.70 Å beneath it as cut"}, "method": {"name": "r²SCAN+rVV10 on a slab, with HSE06 for the band edges that are marked so", "program": "dft", "known_error": "In our tests on ten faces, ionisation energies were on average 0.4 eV off in HSE06 and 0.8 in r²SCAN, and up to 1.1 and 1.7 too low (MgO), and seven faces' affinities 0.3 and 0.4 eV off on average, and up to 0.9 and 1.2; the surface energy is untested."}, "notes": ["The cut leaves half of one plane on each side, and a face that ends in a whole plane can have very different values.", "The cut breaks 10.3 Cd–Se (2.63 to 2.65 Å) bonds per nm², for the two new faces together.", "The slab is bare and stoichiometric. A learned potential (PET-OMat) chose its cut and starting positions, from which r²SCAN+rVV10 relaxed it, with its middle held. A reconstruction may have been missed.", "The remaining notes are on the crystal's structure and ground state.", "The gap in r²SCAN+rVV10 is typically 20 to 30% too narrow, by our tests."], "caution": "Some of these results are doubtful; see the notes after them.", "values": {"surface_energy_J_per_m2": 0.61, "ionisation_energy_eV": 5.62, "electron_affinity_eV": 4.14, "ionisation_energy_hse06_eV": 5.87, "electron_affinity_hse06_eV": 3.9, "gap_at_face_eV": 1.48, "tensile_surface_stress_averaged_over_directions_N_per_m": 0.3, "outer_atoms_move_out_from_slab_middle_A": {"Se": 0.17}}, "structure": {"cell": {"a": 9.291, "c": 5.929}, "sites": [["Cd", "8g", 0.1036, 0.2903, 0.4995], ["Be", "2a", 0, 0, 0], ["Se", "2c", 0, 0.5, 0.25], ["Se", "8g", 0.085, 0.8198, 0.7844]], "relaxed_in": "r²SCAN+rVV10", "starting_structure": "a calculated one, made by putting other elements into a structure from the Materials Project or the Crystallography Open Database and relaxing it with the learned potential PET-OMat", "slab": {"atoms": 60, "thickness_A": 19.7, "surface_cell": {"a": 5.93, "b": 13.14, "gamma": 90.0}}}, "ground_state": {"method": "r²SCAN+rVV10", "program": "dft", "energy_above_hull_meV_per_atom": 15, "magnetic_order": "none"}, "notes_on_the_results": {"notes": ["Relaxing forms new Cd–Se bonds of 2.44 Å in place of severed ones.", "It moves Cd atoms by up to 4.0 Å, so the values are of a face that has rearranged, and may no longer end as it was cut."]}, "run_times": {"this_property": ["The learned potential PET-OMat, first guess at the structure, which DFT may not use (10 atoms): 8 s on 4 vCPUs (Intel Xeon).", "The learned potential PET-OMat, screening and relaxations of candidate slabs, 4 runs (at most 128 atoms): from 49 s (1 face) to 5.5 min (15 faces) on 16 vCPUs (AMD EPYC), summing to 9.0 min.", "r²SCAN+rVV10 relaxation in a fixed cell, 2 runs (50 atoms, 3 k-points, cell with vacuum, 4 steps): 5 s each on one H100 GPU.", "r²SCAN+rVV10 relaxation in a fixed cell, 4 runs (cell with vacuum): from 39 s (60 atoms, 6 k-points, 6 steps) to 3.0 min (40 atoms, 6 k-points, 22 steps) on 16 vCPUs, summing to 5.6 min.", "r²SCAN+rVV10 single point, 6 runs: from 15 s (10 atoms, 45 k-points) to 3.0 min (50 atoms, 4 k-points, cell with vacuum) on 4 vCPUs, summing to 6.0 min.", "r²SCAN+rVV10 single point, 13 runs: from 9 s (50 atoms, 2 k-points, cell with vacuum) to 2.0 min (50 atoms, 64 k-points, cell with vacuum) on 16 vCPUs, summing to 11 min.", "r²SCAN+rVV10 single point with band energies, 3 runs (cell with vacuum): from 3.1 min (80 atoms, 4 k-points, bands at 13 k-points) to 3.8 min (80 atoms, 6 k-points, bands at 17 k-points) on 16 vCPUs (Intel Xeon), summing to 10 min.", "r²SCAN+rVV10 single point with band energies, 2 runs (10 atoms, bands at 1 k-point): 13 s (45 k-points) and 19 s (81 k-points) on 4 vCPUs (Intel Xeon).", "HSE06 single point, 4 runs: from 21 s (10 atoms, 81 k-points) to 3.8 min (50 atoms, 2 k-points, cell with vacuum) on 16 vCPUs, summing to 6.9 min.", "Together these used 12 vCPU-hours and 10 s of an H100.", "These runs were for 5 cuts of its faces together."]}}